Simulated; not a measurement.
{"formula": "Sr2TiO4", "space_group": "I4/mmm", "property": "relaxed structure and ground state", "method": {"name": "AM05", "program": "VASP 6.6.1", "in_general": "The crystal is relaxed with density functional theory in VASP, a plane-wave PAW code, using AM05, a GGA functional, with spin. DFT starts from a learned potential's guess (PET-MAD or PET-OMat) where that lies near the starting structure, and from the starting structure too where the guess goes far. A few collinear magnetic orders are tried wherever a moment survives, and the relaxation keeps the starting symmetry unless such an order lowers it. All this is at 0 K, for perfectly ordered crystals, without zero-point energy, spin–orbit coupling, a Hubbard U or long-range dispersion forces. VASP gives the energies, forces and stresses, and our own optimiser moves the atoms and the cell, with the stress corrected for the finite cutoff."}, "structure": {"cell": {"a": 3.88, "c": 12.518}, "sites": [["Sr", "4e", 0, 0, 0.3551], ["Ti", "2a", 0, 0, 0], ["O", "4c", 0, 0.5, 0], ["O", "4e", 0, 0, 0.1582]], "relaxed_in": "AM05", "starting_structure": "a measured one from the Crystallography Open Database", "before_relaxation": {"space_group": "I4/mmm", "cell": {"a": 3.884, "c": 12.6}, "sites": [["Sr", "4e", 0, 0, 0.355], ["Ti", "2a", 0, 0, 0], ["O", "4c", 0, 0.5, 0], ["O", "4e", 0, 0, 0.152]]}}, "values": {"volume_Å3_per_atom": 13.46, "density_g_per_cm3": 5.06, "band_gap_eV": 1.99, "least_direct_gap_eV": 2.13, "magnetic_order": "none"}, "measured": ["Measured at an unlisted temperature: a = 3.884 Å and c = 12.600 Å (Miwa et al., Journal of the European Ceramic Society, 2007; COD 1517788). The relaxed volume is 0.9% smaller. In the measured cell, the relaxed fractional coordinates put every atom within 0.08 Å of its measured place."], "notes_on_the_results": {"notes": ["Relaxed Sr₂TiO₄: space group I4/mmm, 7 atoms in the primitive cell, 13.46 Å³ per atom, 5.06 g/cm³", "Neighbours: Sr has 9 O (1 at 2.46, 4 at 2.66 and 4 at 2.75 Å). Ti has 6 O (4 at 1.94 and 2 at 1.98 Å) [TiO₆ octahedron]. O1 has 2 Ti at 1.94 Å (180° apart) and 4 Sr at 2.66 Å. O2 has 1 Ti at 1.98 Å and 5 Sr (1 at 2.46 and 4 at 2.75 Å). The shortest Sr–Ti distance is 3.29 Å, Sr–Sr 3.63 Å and Ti–Ti 3.88 Å.", "Elemental O couldn't be calculated in AM05, so there is no formation energy.", "Magnetism: no moments survive from a start with parallel spins.", "Band gap (AM05): 1.99 eV, indirect, from the zone-boundary point k = (0.5, 0.5, 0) to Γ. The least direct gap is 2.13 eV, at Γ. Here k is in the reciprocal axes of the conventional cell."]}, "run_times": {"this_calculation": ["VASP, AM05 single point, 2 runs (7 atoms): 24 s (75 k-points, spin-polarised, light settings) and 29 s (243 k-points) on 16 vCPUs.", "The learned potential PET-OMat, finite-difference Hessian to precondition DFT's relaxation (7 atoms): 12 s on 4 vCPUs (AMD EPYC).", "VASP, AM05 relaxation (7 atoms, 75 k-points, 3 steps): 48 s on 16 vCPUs (AMD EPYC).", "VASP, AM05 single point with band energies (7 atoms, 100 k-points, bands at 73 k-points): 32 s on 16 vCPUs (Intel Xeon).", "Together these used 36 vCPU-minutes."]}}